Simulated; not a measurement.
{"series": "Ru(C2H5)* → Ru(CH3CH)* + H*, on the clean faces of conductors", "what_changes": "the face", "about": "These values are gathered from the members' own records, and the series may have further members that aren't given here. A pair of members is compared in the methods that have both. The methods disagree on it if two put it in opposite orders, each by more than any stated margin, and it's otherwise too close to tell if one is within that margin. Signs are counted likewise. A percentage is null where the mean size is within the margin. Agreement between methods doesn't show that they're right.", "quantities": [{"quantity": "the reaction's energy, in eV", "methods_and_checks": ["Plane-wave PAW DFT. rev-vdW-DF2 made the structures and vibrations, from starts that learned potentials proposed, and r²SCAN+rVV10, optB88-vdW and RPBE are single points on those structures. optB88-vdW is close kin to rev-vdW-DF2, so their agreement shows little, and RPBE has no dispersion, so it binds large fragments too weakly. A star marks what is adsorbed. Each fragment is alone in its cell on a clean face, where a film that grows is crowded and rough. Energies are electronic, with no zero-point energy unless they say so. Against 9 binding energies of H, O and small molecules on Ru, Rh and Ir, derived from measurements, the mean absolute error was 0.33 eV (29% of the mean size) in rev-vdW-DF2, 0.49 (43%) in r²SCAN+rVV10, 0.33 (29%) in optB88-vdW and 0.29 (25%) in RPBE. In rev-vdW-DF2, all of them were too strong. RPBE's error is mostly that of NH₃ and two alkanes, which it binds too weakly or not at all. In rev-vdW-DF2, 7 differences between them of over 0.2 eV (0.61 on average) were 25% off, and 100% had the right sign. So rev-vdW-DF2 missed our pass mark (0.2 eV and 25%, with differences under 50% off and 85% right in sign). Trends between faces are barely tested. No measured case had a halogen, a precursor or a large ligand, or was on Mo or a compound. In all 26 whole reactions that were checked against tabulated enthalpies (of metal halides, carbonyls and RuO₄), all four methods put the way from the gaseous precursor to the film too far uphill, by a mean 1.6 to 1.9 eV a molecule (47% to 57% of the mean size). Their spread doesn't show this error, and how it's shared among the steps is unknown."], "members": [{"member": "Ru(0001)", "rev-vdW-DF2": -0.18, "r²SCAN+rVV10": -0.25, "optB88-vdW": -0.13, "RPBE": 0.15}, {"member": "Ru(10-11)", "rev-vdW-DF2": -0.17, "r²SCAN+rVV10": -0.28, "optB88-vdW": 0.02, "RPBE": 0.23}, {"member": "Ru(10-15)", "rev-vdW-DF2": -0.27, "r²SCAN+rVV10": -0.28, "optB88-vdW": -0.26, "RPBE": -0.33}], "agreement": {"margin": 0.05, "all methods but RPBE": {"on_each_member's_sign": {"agree": 2, "disagree": 0, "too_close_to_tell": 1}, "on_each_pair's_order": {"agree": 0, "disagree": 0, "too_close_to_tell": 3}}, "all methods": {"on_each_member's_sign": {"agree": 1, "disagree": 2}, "on_each_pair's_order": {"agree": 0, "disagree": 0, "too_close_to_tell": 3}}, "r²SCAN+rVV10 against rev-vdW-DF2": {"on_each_member's_sign": {"agree": 3, "disagree": 0}, "on_each_pair's_order": {"agree": 0, "disagree": 0, "too_close_to_tell": 3}, "mean_difference": -0.0633, "mean_absolute_difference_as_percent_of_the_mean_size": 30.6, "mean_absolute_difference_in_changes_between_members_as_percent_of_their_mean_size": 100.0}, "optB88-vdW against rev-vdW-DF2": {"on_each_member's_sign": {"agree": 2, "disagree": 0, "too_close_to_tell": 1}, "on_each_pair's_order": {"agree": 2, "disagree": 0, "too_close_to_tell": 1}, "mean_difference": 0.0833, "mean_absolute_difference_as_percent_of_the_mean_size": 40.3, "mean_absolute_difference_in_changes_between_members_as_percent_of_their_mean_size": 180.0}, "RPBE against rev-vdW-DF2": {"on_each_member's_sign": {"agree": 1, "disagree": 2}, "on_each_pair's_order": {"agree": 2, "disagree": 0, "too_close_to_tell": 1}, "mean_difference": 0.223, "mean_absolute_difference_as_percent_of_the_mean_size": 127.4, "mean_absolute_difference_in_changes_between_members_as_percent_of_their_mean_size": 460.0}}}, {"quantity": "the barrier, as the rise from the reactants to the highest of them, the top and the products, in eV", "methods_and_checks": ["Plane-wave PAW DFT. rev-vdW-DF2 made the structures and vibrations, from starts that learned potentials proposed, and r²SCAN+rVV10, optB88-vdW and RPBE are single points on those structures. optB88-vdW is close kin to rev-vdW-DF2, so their agreement shows little, and RPBE has no dispersion, so it binds large fragments too weakly. A star marks what is adsorbed. Each fragment is alone in its cell on a clean face, where a film that grows is crowded and rough. Energies are electronic, with no zero-point energy unless they say so. Against 15 barriers of small molecules on Ru, Rh, Ir and NiAl, derived from measurements (three are those of functionals that match molecular beams, one of them RPBE), the mean absolute error was 0.41 eV (46% of the mean size) in rev-vdW-DF2, 0.50 (55%) in r²SCAN+rVV10, 0.35 (39%) in optB88-vdW and 0.16 (18%) in RPBE. On average rev-vdW-DF2 put the 7 from the gas 0.56 eV (77%) too low, the 5 splittings on the surface 0.29 eV (31%) too low and the 3 recombinations 0.28 eV (22%) too high. In rev-vdW-DF2, 29 differences between them of over 0.2 eV (0.87 on average) were 58% off, and 86% had the right sign. So rev-vdW-DF2 missed our pass mark (0.2 eV and 25%, with differences under 50% off and 85% right in sign). RPBE met it. Trends between faces are barely tested. No measured case had a halogen, a precursor or a large ligand, or was on Mo or a silicide. In all 26 whole reactions that were checked against tabulated enthalpies (of metal halides, carbonyls and RuO₄), all four methods put the way from the gaseous precursor to the film too far uphill, by a mean 1.6 to 1.9 eV a molecule (47% to 57% of the mean size). Their spread doesn't show this error, and how it's shared among the steps is unknown."], "members": [{"member": "Ru(0001)", "rev-vdW-DF2": 0.42, "r²SCAN+rVV10": 0.4, "optB88-vdW": 0.49, "RPBE": 0.71}, {"member": "Ru(10-11)", "rev-vdW-DF2": 0.6, "r²SCAN+rVV10": 0.58, "optB88-vdW": 0.74, "RPBE": 0.96}, {"member": "Ru(10-15)", "rev-vdW-DF2": 0.38, "r²SCAN+rVV10": 0.41, "optB88-vdW": 0.41, "RPBE": 0.35}], "agreement": {"margin": 0.05, "all methods but RPBE": {"on_each_member's_sign": {"agree": 3, "disagree": 0}, "on_each_pair's_order": {"agree": 2, "disagree": 0, "too_close_to_tell": 1}}, "all methods": {"on_each_member's_sign": {"agree": 3, "disagree": 0}, "on_each_pair's_order": {"agree": 2, "disagree": 0, "too_close_to_tell": 1}}, "r²SCAN+rVV10 against rev-vdW-DF2": {"on_each_member's_sign": {"agree": 3, "disagree": 0}, "on_each_pair's_order": {"agree": 2, "disagree": 0, "too_close_to_tell": 1}, "mean_difference": -0.00333, "mean_absolute_difference_as_percent_of_the_mean_size": 5.0, "mean_absolute_difference_in_changes_between_members_as_percent_of_their_mean_size": 22.7}, "optB88-vdW against rev-vdW-DF2": {"on_each_member's_sign": {"agree": 3, "disagree": 0}, "on_each_pair's_order": {"agree": 2, "disagree": 0, "too_close_to_tell": 1}, "mean_difference": 0.08, "mean_absolute_difference_as_percent_of_the_mean_size": 17.1, "mean_absolute_difference_in_changes_between_members_as_percent_of_their_mean_size": 50.0}, "RPBE against rev-vdW-DF2": {"on_each_member's_sign": {"agree": 3, "disagree": 0}, "on_each_pair's_order": {"agree": 2, "disagree": 0, "too_close_to_tell": 1}, "mean_difference": 0.207, "mean_absolute_difference_as_percent_of_the_mean_size": 48.6, "mean_absolute_difference_in_changes_between_members_as_percent_of_their_mean_size": 177.3}}}]}